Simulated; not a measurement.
{"formula": "CaMgCu", "space_group": "P2_1/c", "property": "orbital make-up of the electronic states", "method": {"name": "r²SCAN, with Löwdin's projections of the states", "program": "our DFT code", "known_error": "In our tests on 61 crystals, our DFT code and VASP agreed within 0.05 eV on a centre and 1 point on a share nine times in ten, but another choice of orbitals often changes a share by 10 to 60% of itself, and typically moves a centre by 0.1 eV, or by 0.3 for an early metal's d and 0.7 for a metal's p."}, "notes": ["Our DFT code projects the states on free atoms' orbitals, made orthogonal by Löwdin's method, and our own script averages over energy, so counts and shares are approximate.", "A shell's centre is the mean energy of the middle 80% of its filled states, over all its element's atoms, and its marks are the means around their 10% and 90% points. Its count includes its share of the bonds, so a formally empty shell has one too.", "Energies are from the Fermi level, and states are counted down to −12 eV. A shell may have gaps between its marks, so its centre is a mean and needn't be a level. Weight in a distant band can pull a mark far out, and the centre too.", "Densities of states are of both spins, and are converged to about 5%, except beside narrow peaks and in dips. Those at the Fermi level are averaged over about 0.1 eV, so beside a steep edge they take in its tail.", "The empty d shell of Ca is projected on for the shares, and not for the counts.", "The d shell of Ca is wide enough to take in part of the neighbours' states, so its weight at the Fermi level can be too high."], "caution": "Some of these results are doubtful; see the notes after them.", "values": {"filled_shells": {"Cu 3d": {"electrons_per_atom": 9.9, "centre_eV": -3.04, "lower_mark_eV": -3.4, "upper_mark_eV": -2.6}}, "states_at_the_fermi_level_per_eV_per_atom": 0.51, "mean_states_per_eV_per_atom_in_ranges_from_the_fermi_level": {"−1.5 to 0 eV": 0.43, "−0.3 to 0 eV": 0.51, "0 to 0.3 eV": 0.54, "0 to 1.5 eV": 0.6}, "shares_at_the_fermi_level_percent": {"Ca 3d": 34, "Cu 3d": 4, "the rest": 62}, "states_at_the_fermi_level_per_eV_per_atom_of_its_element": {"Ca 3d": 0.51, "Cu 3d": 0.062}}, "structure": {"cell": {"a": 6.482, "b": 5.716, "c": 7.986, "beta": 111.13}, "sites": [["Ca", "4e", 0.1648, 0.1074, 0.3681], ["Mg", "4e", 0.4178, 0.61, 0.3036], ["Cu", "4e", 0.1764, 0.5999, 0.525]], "relaxed_in": "r²SCAN", "starting_structure": "a calculated one from the Alexandria database"}, "ground_state": {"method": "r²SCAN", "program": "our DFT code", "energy_above_hull_meV_per_atom": 17, "magnetic_order": "none"}, "notes_on_the_results": {"notes": ["Within 1.5 eV of the Fermi level the density of states, per eV and atom and averaged over about 0.1 eV, is highest (0.69) at the upper end of that range. Within 1.5 eV of the Fermi level it is lowest (0.35) at the lower end of that range.", "The rest of the states lies in shells that aren't named, such as most elements' outer s, or in no orbital, as between the atoms. At the Fermi level it is so large that the named shells are a poor description. Most metals' empty p shells aren't projected on, so their neighbours' counts and shares take in part of that weight."]}, "run_times": {"this_property": ["Our DFT code, r²SCAN single point with density of states, 2 runs (12 atoms, 180 k-points, 1,188-point k-mesh for the density of states): 47 to 52 s each on 16 vCPUs.", "Of these, the runs added for the analysis of the shells (methods run: r²SCAN) used 13 vCPU-minutes.", "Of these, the runs added for the analysis of the Fermi level (methods run: r²SCAN) used 14 vCPU-minutes.", "A calculation may also rest on runs that weren't added for it."]}}